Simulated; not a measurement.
{"formula": "LaIn2Bi", "space_group": "P4/mmm", "property": "orbital make-up of the electronic states", "method": {"name": "r²SCAN+rVV10, with Löwdin's projections of the states", "program": "our DFT code", "known_error": "In our tests on 61 crystals, our DFT code and VASP agreed within 0.05 eV on a centre and 1 point on a share nine times in ten, but another choice of orbitals often changes a share by 10 to 60% of itself, and typically moves a centre by 0.1 eV, or by 0.3 for an early metal's d and 0.7 for a metal's p."}, "notes": ["Our DFT code projects the states on free atoms' orbitals, made orthogonal by Löwdin's method, and our own script averages over energy, so counts and shares are approximate.", "A shell's centre is the mean energy of the middle 80% of its filled states, over all its element's atoms, and its marks are the means around their 10% and 90% points. Its count includes its share of the bonds, so a formally empty shell has one too.", "Energies are from the Fermi level, and states are counted down to −12 eV, or −17 for La 5d, In 5s, In 5p, Bi 6s and Bi 6p. A shell may have gaps between its marks, so its centre is a mean and needn't be a level. Weight in a distant band can pull a mark far out, and the centre too.", "Densities of states are of both spins, and are converged to about 5%, except beside narrow peaks and in dips. Those at the Fermi level are averaged over about 0.1 eV, so beside a steep edge they take in its tail.", "The rest of the states lies in shells that aren't named, such as most elements' outer s, or in no orbital, as between the atoms. Most metals' empty p shells aren't projected on, so their neighbours' counts and shares take in part of that weight.", "The d shell of La is wide enough to take in part of the neighbours' states, so its weight in the filled states and at the Fermi level can be too high.", "The f shell of La is empty in the free atom, so its count is mixed in from other states, and its weight in the filled states and at the Fermi level depends much on the projection.", "These states are calculated without spin–orbit coupling, which would split Bi 6p and In 5p."], "structure": {"cell": {"a": 4.769, "c": 4.948}, "sites": [["La", "1a", 0, 0, 0], ["In", "2e", 0, 0.5, 0.5], ["Bi", "1c", 0.5, 0.5, 0]], "relaxed_in": "r²SCAN+rVV10", "starting_structure": "a calculated one from the Alexandria database"}, "values": {"filled_shells": {"La 5d": {"electrons_per_atom": 2.4, "centre_eV": -2.5, "lower_mark_eV": -7.1, "upper_mark_eV": -0.4}, "La 4f": {"electrons_per_atom": 0.2, "centre_eV": -1.19, "lower_mark_eV": -3.8, "upper_mark_eV": -0.1}, "In 5s": {"electrons_per_atom": 1.3, "centre_eV": -5.06, "lower_mark_eV": -6.9, "upper_mark_eV": -1.3}, "In 5p": {"electrons_per_atom": 1.7, "centre_eV": -2.71, "lower_mark_eV": null, "upper_mark_eV": -0.4}, "Bi 6s": {"electrons_per_atom": 1.6, "centre_eV": -11.01, "lower_mark_eV": -11.6, "upper_mark_eV": -6.3}, "Bi 6p": {"electrons_per_atom": 3.1, "centre_eV": -2.77, "lower_mark_eV": -5.9, "upper_mark_eV": -0.9}}, "states_at_the_fermi_level_per_eV_per_atom": 0.48, "mean_states_per_eV_per_atom_in_ranges_from_the_fermi_level": {"−1.5 to 0 eV": 0.5, "−0.3 to 0 eV": 0.57, "0 to 0.3 eV": 0.45, "0 to 1.5 eV": 0.6}, "shares_at_the_fermi_level_percent": {"In 5p": 33, "La 5d": 26, "Bi 6p": 18, "In 5s": 10, "La 4f": 7, "Bi 6s": 2, "the rest": 4}, "states_at_the_fermi_level_per_eV_per_atom_of_its_element": {"La 5d": 0.5, "La 4f": 0.14, "In 5s": 0.096, "In 5p": 0.32, "Bi 6s": 0.04, "Bi 6p": 0.34}}, "ground_state": {"method": "r²SCAN+rVV10", "program": "our DFT code", "energy_above_hull_meV_per_atom": 19, "magnetic_order": "none"}, "notes_on_the_results": {"notes": ["Part of In 5p lies far down, among the s bands, which pull its lower mark down to −8.0 eV, so that isn't given as a value.", "Within 1.5 eV of the Fermi level the density of states, per eV and atom and averaged over about 0.1 eV, is highest (0.81) at +1.20 eV. Within 1.5 eV of the Fermi level it is lowest (0.35) at −0.95 eV."]}, "run_times": {"this_property": ["Our DFT code, r²SCAN+rVV10 single point with density of states (4 atoms, 448 k-points, 2,548-point k-mesh for the density of states): 31 s on 4 vCPUs (AMD EPYC)."]}}